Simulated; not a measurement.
{"formula": "BiSeI", "space_group": "Pnma", "property": "an insulator's optical gap, which is its quasiparticle gap less the exciton's binding", "method": {"name": "G₀W₀ with the Wannier–Mott model, starting from the crystal as relaxed in r²SCAN+rVV10", "program": "dft", "as_run": ["Optical gap by G₀W₀, with the Wannier–Mott model in place of the Bethe–Salpeter equation, in the DFT code, from r²SCAN's states on its structure from r²SCAN+rVV10. Spin–orbit coupling, phonons and the ions' screening are left out."], "by_quantity": ["optical gap: G₀W₀ and the Wannier–Mott model, for the lowest exciton, which may be dark or indirect; with the binding by the Wannier–Mott model"], "in_general": "The lowest singlet exciton's binding energy is taken off G₀W₀'s gap from r²SCAN, which copper can make 1 eV too low. Spin–orbit coupling, phonons and the ions' screening are left out. The result missed 45 measured optical gaps above 3 eV by 0.4 eV on average, against HSE06's 0.8. It was 0.3 eV too high in d⁰ and f⁰ oxides under 5 eV, probably partly because our basis is incomplete, and averaged 0.3 too low above 5 eV. The DFT code calculates the quasiparticle levels and solves the equation. Our own scripts extrapolate both in k-points and basis, subtract the binding from the gap, and use the Wannier–Mott formula for an exciton that is too wide.", "caveats": ["No parameter was fitted to measurement, but r²SCAN is G₀W₀'s usual start here because it came nearest to measured gaps in tests, which may have included this crystal."]}, "notes": ["Optical gap by G₀W₀, with the Wannier–Mott model in place of the Bethe–Salpeter equation, in the DFT code, from r²SCAN's states on its structure from r²SCAN+rVV10. Spin–orbit coupling, phonons and the ions' screening are left out."], "values": {"optical_gap_by_G₀W₀_and_the_Wannier–Mott_model_in_eV": "2.29 (with the binding by the Wannier–Mott model)", "energy_of_the_lowest_direct_exciton_by_G₀W₀_and_the_Wannier–Mott_model_in_eV": 2.31, "excess_of_the_least_direct_gap_over_the_band_gap_by_G₀W₀_before_the_exciton_in_eV": 0.02, "binding_energy_of_the_exciton_that_the_optical_gap_counts_in_eV": "0.04 (by the Wannier–Mott model)", "band_gap_by_G₀W₀_before_the_exciton_in_eV": 2.33, "is_found_to_have_a_dark_or_weak_lowest_exciton_with_no_bright_line_within_0.4_eV_(counted_as_no_if_its_brightness_isn't_calculated)": false}, "structure": {"cell": {"a": 8.795, "b": 4.226, "c": 10.663}, "sites": [["Bi", "4c", 0.1256, 0.25, 0.1285], ["Se", "4c", 0.3313, 0.25, 0.4511], ["I", "4c", 0.0152, 0.25, 0.6735]], "relaxed_in": "r²SCAN+rVV10", "starting_structure": "a measured one from the Crystallography Open Database"}, "notes_on_the_results": {"notes": ["Band gap by G₀W₀: 2.33 eV, indirect, from a point near k = (0.01, 0, 0.42) to a point near k = (0.3, 0.01, 0.38). At their nearest, the two edges' k-points lie 0.21 Å⁻¹ apart. The least direct gap is 2.35 eV, at a point near k = (0.28, 0, 0.36). Other k-points, in another valley or along a flat band, lie so near an edge in energy that whether the gap is direct is too close to tell. Taken at face value, the valence band is 0.01 eV lower at a point near k = (0.33, 0, 0.22) than at a point near k = (0.01, 0, 0.42). Here k is in the reciprocal axes of the conventional cell.", "The bands' curvature at r²SCAN's least direct gap suggests an exciton with a radius of 20 Å, too wide for the equation's k-meshes, so the equation wasn't tried. The Wannier–Mott model stands in, with r²SCAN's masses and an electronic permittivity of 9.26 by perturbation theory. It gives a binding energy of 0.04 eV. The exciton's brightness isn't calculated.", "Optical gap: 2.29 eV, with a numerical error of about 0.07 eV. The binding energy is taken off the band gap, which lies a little under the least direct one.", "Spin–orbit coupling narrows r²SCAN's gap by 0.73 eV, which isn't included."], "on_the_method": {"caveats": ["The bands' curvature at r²SCAN's least direct gap suggests an exciton with a radius of 20 Å, too wide for the equation's k-meshes, so the equation wasn't tried. The Wannier–Mott model stands in, with r²SCAN's masses and an electronic permittivity of 9.26 by perturbation theory. It gives a binding energy of 0.04 eV."], "uncertainty_of_the_calculation": {"optical gap": "0.07 eV"}}}, "run_times": {"this_calculation": ["G₀W₀@r²SCAN quasiparticle energies with their ground state, 4 runs (12 atoms): from 19 s (2 k-points, 996 bands, 100 eV screening cutoff) to 95 s (2 k-points, 2,019 bands, 165 eV screening cutoff) on 4 vCPUs (AMD EPYC), summing to 3.0 min.", "G₀W₀@r²SCAN quasiparticle energies with their ground state, 2 runs (12 atoms): 43 s (20 k-points, 996 bands, 100 eV screening cutoff) and 84 s (2 k-points, 3,885 bands, 260 eV screening cutoff) on 16 vCPUs (AMD EPYC).", "r²SCAN+rVV10 single point with band energies (12 atoms, 36 k-points, bands at 10 k-points): 18 s on 4 vCPUs (AMD EPYC).", "r²SCAN single point, 2 runs (12 atoms): 11 s (36 k-points) and 19 s (108 k-points) on 4 vCPUs (AMD EPYC).", "r²SCAN single point with band energies, 2 runs (12 atoms): 9 s (108 k-points, bands at 53 k-points) and 10 s (36 k-points, bands at 67 k-points) on 16 vCPUs.", "r²SCAN single point with band energies, 6 runs (12 atoms): from 21 s (36 k-points, bands at 10 k-points) to 37 s (36 k-points, bands at 24 k-points) on 4 vCPUs (AMD EPYC), summing to 2.8 min.", "r²SCAN DFPT permittivity and Born charges with their ground state (12 atoms, 60 k-points, 672-point k-mesh for the field's response in a reduced basis): 3.4 min on 16 vCPUs (AMD EPYC).", "r²SCAN+SOC single point with band energies (12 atoms, 36 k-points, with a search for the band edges over many further k-points): 38 s on 16 vCPUs (AMD EPYC).", "Together these used 2.2 vCPU-hours."]}}